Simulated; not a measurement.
{"material": "amorphous Lu₀.₆Hf₀.₄O₁.₂₄N₀.₃₁ on Ge₇Sn", "family": "amorphous insulators on silicon, germanium and other cubic channels", "design": {"channel": "Ge7Sn", "host": "Lu", "guest": "Hf", "share": 0.4, "nitrogen": 0.2}, "what": "one periodic stack of amorphous Lu₀.₆Hf₀.₄O₁.₂₄N₀.₃₁ and Ge₇Sn(001), with two interfaces", "formula": "Hf21Lu31Sn12Ge76N19O76", "method": "A stack is periodic, with two abrupt interfaces on Ge₇Sn(001), and has no native oxide, interlayer, hydrogen or fixed charge. The insulator has just enough extra anions to take the electrons of the faces' cut bonds. The channel is an unstrained, ordered cell of eight atoms, and not a random alloy. The insulator was melted and quenched between the faces by the learned potential PET-MAD, with every mass set to 25 u, under restraints that keep the channel whole, its back bonds free of anions, the anions apart and the film unpolarised. Then r²SCAN relaxed it for up to about eight steps at one k-point, with the channel's inner planes held, and lined up the two sides by the potentials at their atoms. The insulator's edges are medians over 6 cells of the glass alone, which PET-MAD quenched and r²SCAN relaxed. They are from PBE0 with 1/ε∞ of exact exchange, in one snapshot of PET-MAD's zero-point and 300 K vibrations. The channel's edges are HSE06's at r²SCAN's lattice, with the valence edge raised as spin–orbit coupling raises r²SCAN's. The code is our DFT code, but for the channel's lattice and spin–orbit shift and the glass's ε∞, which are VASP's.", "check_against_measurements": {"summary": "This method failed its check, against internal photoemission from one group on 12 channels and photoemission from seven groups on silicon. Between channels, a change in the insulator's conduction edge over the channel's valence edge was 0.68 eV off (root mean square), where 0.5 was allowed and predicting no change gives 0.70. A change of insulator was 0.69 eV off for electrons, against 0.64, and 0.87 for holes, against 0.92. Without silica, both were about twice as far off as predicting no change. Against internal photoemission, the conduction edges of insulators other than silica lay 0.5 eV too low on silicon, on average, and 0.5 eV too high on germanium. Barriers for holes were 0.7 eV too high on average, and Al₂O₃'s and HfO₂'s on silicon 0.9 to 2.3 eV too high. Nine of the alloy channels weren't compared, SiGe among them. The channel's gap, which the barrier for electrons subtracts, is unchecked, as are the density, the permittivity and the bonds.", "properties": {}}, "caveats": ["The potential feels no long-range field, and it sets where the ions near the interface end up, and so the interface's dipole. Melting eight pairs again in r²SCAN moved their mean barriers by up to 0.7 eV, and the standard errors leave that out.", "A stack has a gap if r²SCAN gives it over 0.3 eV at its one k-point. The others are averaged in, and the mean is unsound if they are the majority.", "By our own rule, a cell is partly crystallised if its cations' strongest Bragg peak is over half a perfect crystal's. Glassy ones have 0.15 to 0.4 of it, and some lie between.", "The hybrid's gaps of these glasses can miss those of real films by about 2 eV either way. Silica's is 9.9 eV against a measured 8.9 (Afanas'ev and Stesmans, 2000)."], "caution": "Some of these results are doubtful; see the notes after them.", "this_stack": {"electron_barrier_ev": 2.823, "hole_barrier_ev": 1.738, "r2scan_gap_at_one_k_point_ev": 0.217}, "mean_of_all_stacks": {"electron_barrier_ev": 2.989, "hole_barrier_ev": 1.572, "percent_with_a_gap": 50.0}, "partly_crystallised": false, "strongest_bragg_peak_of_the_cations": 0.283, "mean_atom_of_the_channel_faces": {"bonds_to_insulator_anions": 1.938, "bonds_to_insulator_cations": 0.0, "bonds_along_the_face": 0.0, "share_with_under_four_bonds": 0.125}, "largest_force_left_ev_angstrom": 0.101, "quench_ps": 14.1, "structure_from_learned_potential": {"lattice_angstrom": [[11.592, 0.0, 0.0], [0.0, 11.592, 0.0], [0.0, 0.0, 31.669]], "sites_fractional": [["Ge", 0.9939, 0.9858, 0.4678], ["Ge", 0.2611, 0.2821, 0.5269], ["Ge", 0.9915, 0.4604, 0.4653], ["Ge", 0.2476, 0.798, 0.4696], ["Ge", 0.471, 0.9933, 0.4607], ["Ge", 0.7756, 0.2545, 0.4611], ["Ge", 0.5323, 0.5167, 0.4594], ["Ge", 0.7318, 0.7449, 0.4582], ["Ge", 0.1472, 0.3562, 0.4175], ["Sn", 0.343, 0.1676, 0.4226], ["Ge", 0.124, 0.8845, 0.4141], ["Sn", 0.362, 0.6329, 0.4222], ["Ge", 0.6335, 0.3692, 0.4151], ["Sn", 0.8787, 0.1137, 0.4102], ["Ge", 0.6087, 0.8757, 0.4126], ["Sn", 0.887, 0.618, 0.4159], ["Ge", 0.0098, 0.255, 0.367], ["Ge", 0.2514, 0.0086, 0.3691], ["Ge", 0.0069, 0.7558, 0.3677], ["Ge", 0.2455, 0.4973, 0.3692], ["Ge", 0.5007, 0.2516, 0.3692], ["Ge", 0.7391, 0.9895, 0.3661], ["Ge", 0.494, 0.7464, 0.3675], ["Ge", 0.749, 0.4965, 0.3673], ["Ge", 0.125, 0.125, 0.3218], ["Ge", 0.375, 0.375, 0.3218], ["Ge", 0.125, 0.625, 0.3218], ["Ge", 0.375, 0.875, 0.3218], ["Ge", 0.625, 0.125, 0.3218], ["Ge", 0.875, 0.375, 0.3218], ["Ge", 0.625, 0.625, 0.3218], ["Ge", 0.875, 0.875, 0.3218], ["Ge", 0.0041, 0.9959, 0.2776], ["Ge", 0.2459, 0.2541, 0.2776], ["Ge", 0.0041, 0.4959, 0.2776], ["Ge", 0.2459, 0.7541, 0.2776], ["Ge", 0.5041, 0.9959, 0.2776], ["Ge", 0.7459, 0.2541, 0.2776], ["Ge", 0.5041, 0.4959, 0.2776], ["Ge", 0.7459, 0.7541, 0.2776], ["Ge", 0.125, 0.375, 0.2303], ["Sn", 0.375, 0.125, 0.2303], ["Ge", 0.125, 0.875, 0.2303], ["Sn", 0.375, 0.625, 0.2303], ["Ge", 0.625, 0.375, 0.2303], ["Sn", 0.875, 0.125, 0.2303], ["Ge", 0.625, 0.875, 0.2303], ["Sn", 0.875, 0.625, 0.2303], ["Ge", 0.0041, 0.2541, 0.183], ["Ge", 0.2459, 0.9959, 0.183], ["Ge", 0.0041, 0.7541, 0.183], ["Ge", 0.2459, 0.4959, 0.183], ["Ge", 0.5041, 0.2541, 0.183], ["Ge", 0.7459, 0.9959, 0.183], ["Ge", 0.5041, 0.7541, 0.183], ["Ge", 0.7459, 0.4959, 0.183], ["Ge", 0.125, 0.125, 0.1388], ["Ge", 0.375, 0.375, 0.1388], ["Ge", 0.125, 0.625, 0.1388], ["Ge", 0.375, 0.875, 0.1388], ["Ge", 0.625, 0.125, 0.1388], ["Ge", 0.875, 0.375, 0.1388], ["Ge", 0.625, 0.625, 0.1388], ["Ge", 0.875, 0.875, 0.1388], ["Ge", 0.9993, 0.0053, 0.0924], ["Ge", 0.2514, 0.2455, 0.0963], ["Ge", 0.0022, 0.4984, 0.0944], ["Ge", 0.2436, 0.7546, 0.0968], ["Ge", 0.5086, 0.9975, 0.092], ["Ge", 0.7431, 0.2526, 0.0923], ["Ge", 0.5069, 0.4985, 0.0941], ["Ge", 0.7485, 0.7499, 0.095], ["Ge", 0.1279, 0.3674, 0.0546], ["Sn", 0.38, 0.1315, 0.0431], ["Ge", 0.1296, 0.8794, 0.0513], ["Sn", 0.3718, 0.6284, 0.0496], ["Ge", 0.6308, 0.3851, 0.0452], ["Sn", 0.8639, 0.1234, 0.0398], ["Ge", 0.6419, 0.8756, 0.0473], ["Sn", 0.8621, 0.6156, 0.0441], ["Ge", 0.9955, 0.2794, 0.0027], ["Ge", 0.2636, 0.9739, 0.9993], ["Ge", 0.9922, 0.7759, 0.007], ["Ge", 0.2725, 0.4596, 0.0095], ["Ge", 0.4847, 0.2907, 0.9962], ["Ge", 0.7857, 0.9521, 0.9899], ["Ge", 0.4935, 0.7736, 0.0062], ["Ge", 0.7574, 0.4793, 0.9865], ["O", 0.1422, 0.4135, 0.7139], ["O", 0.4098, 0.9049, 0.9895], ["O", 0.5107, 0.9644, 0.7726], ["O", 0.5407, 0.694, 0.9636], ["N", 0.3634, 0.372, 0.9741], ["Lu", 0.6647, 0.0758, 0.7873], ["O", 0.1026, 0.3121, 0.5436], ["O", 0.6349, 0.6402, 0.6824], ["N", 0.1328, 0.8837, 0.8707], ["O", 0.645, 0.7805, 0.5926], ["O", 0.9919, 0.5721, 0.7473], ["Hf", 0.7182, 0.209, 0.5746], ["N", 0.0088, 0.443, 0.6291], ["Hf", 0.6955, 0.4714, 0.8372], ["O", 0.5939, 0.1438, 0.6961], ["O", 0.4421, 0.0984, 0.6297], ["Lu", 0.7723, 0.739, 0.6357], ["N", 0.1774, 0.8011, 0.5213], ["O", 0.5544, 0.2511, 0.5553], ["Lu", 0.0152, 0.5391, 0.944], ["O", 0.8881, 0.1076, 0.5742], ["O", 0.2045, 0.8507, 0.6755], ["N", 0.5715, 0.5253, 0.7904], ["Hf", 0.2664, 0.4283, 0.9148], ["Hf", 0.4523, 0.1929, 0.8623], ["N", 0.8306, 0.107, 0.8297], ["Lu", 0.4456, 0.237, 0.67], ["O", 0.8581, 0.3334, 0.5652], ["O", 0.0624, 0.2357, 0.9568], ["O", 0.5735, 0.2264, 0.9574], ["O", 0.1152, 0.6025, 0.8227], ["O", 0.076, 0.7159, 0.9642], ["Lu", 0.9561, 0.0149, 0.6235], ["Lu", 0.8926, 0.2648, 0.784], ["O", 0.8309, 0.5876, 0.8197], ["Hf", 0.731, 0.2753, 0.6918], ["Lu", 0.0597, 0.7427, 0.6447], ["Hf", 0.1562, 0.5115, 0.7695], ["O", 0.0011, 0.0725, 0.7581], ["O", 0.4231, 0.3879, 0.6324], ["O", 0.9127, 0.4071, 0.9825], ["Hf", 0.0729, 0.4755, 0.5716], ["Lu", 0.7066, 0.5337, 0.741], ["O", 0.1625, 0.613, 0.6745], ["O", 0.7995, 0.4491, 0.6852], ["N", 0.8388, 0.3899, 0.8738], ["O", 0.3185, 0.3138, 0.866], ["O", 0.2446, 0.4922, 0.5827], ["Lu", 0.4692, 0.0868, 0.5613], ["Hf", 0.9779, 0.507, 0.8481], ["O", 0.7606, 0.7124, 0.7497], ["Lu", 0.4863, 0.3706, 0.7709], ["O", 0.2403, 0.2025, 0.7735], ["O", 0.5216, 0.8964, 0.6658], ["Hf", 0.5368, 0.5025, 0.6629], ["Lu", 0.246, 0.4455, 0.6543], ["N", 0.6564, 0.0428, 0.5873], ["O", 0.7436, 0.7778, 0.5142], ["N", 0.5756, 0.3816, 0.7089], ["Lu", 0.9767, 0.2555, 0.8979], ["O", 0.292, 0.0581, 0.7118], ["O", 0.7749, 0.1651, 0.745], ["N", 0.9089, 0.3321, 0.4781], ["O", 0.0819, 0.6585, 0.5848], ["O", 0.4946, 0.1946, 0.7949], ["Hf", 0.9776, 0.4694, 0.6913], ["O", 0.0182, 0.8293, 0.7837], ["Lu", 0.474, 0.8215, 0.6047], ["Lu", 0.2594, 0.0296, 0.6431], ["O", 0.6019, 0.512, 0.6005], ["Lu", 0.6266, 0.6448, 0.5468], ["Lu", 0.2731, 0.6777, 0.5662], ["Hf", 0.8587, 0.0178, 0.7187], ["Hf", 0.764, 0.0227, 0.8804], ["Hf", 0.6328, 0.0254, 0.651], ["O", 0.6948, 0.9713, 0.9455], ["O", 0.6715, 0.8945, 0.8457], ["O", 0.8139, 0.1024, 0.6659], ["Hf", 0.2071, 0.9795, 0.5411], ["O", 0.344, 0.7113, 0.6287], ["O", 0.7584, 0.387, 0.7816], ["N", 0.9085, 0.8689, 0.9714], ["N", 0.2918, 0.1396, 0.5418], ["O", 0.1988, 0.9806, 0.9499], ["N", 0.3577, 0.0494, 0.8399], ["Hf", 0.1826, 0.2714, 0.8267], ["O", 0.351, 0.5599, 0.8991], ["O", 0.1833, 0.5067, 0.9673], ["O", 0.9173, 0.9005, 0.5053], ["O", 0.0689, 0.0775, 0.5065], ["N", 0.1041, 0.1418, 0.8607], ["O", 0.9213, 0.8336, 0.6059], ["N", 0.0916, 0.4288, 0.8943], ["Hf", 0.3078, 0.707, 0.692], ["Hf", 0.9248, 0.731, 0.7401], ["Lu", 0.1291, 0.2211, 0.7141], ["O", 0.3444, 0.9376, 0.5811], ["O", 0.9183, 0.6587, 0.6774], ["O", 0.0075, 0.5438, 0.5152], ["Lu", 0.944, 0.733, 0.5445], ["O", 0.3757, 0.1216, 0.9162], ["O", 0.5568, 0.9966, 0.508], ["Lu", 0.4853, 0.6798, 0.9007], ["O", 0.5209, 0.4883, 0.5137], ["O", 0.3823, 0.5426, 0.69], ["N", 0.695, 0.2927, 0.6306], ["O", 0.826, 0.1575, 0.9179], ["O", 0.5989, 0.1055, 0.881], ["Lu", 0.4836, 0.898, 0.8383], ["O", 0.6383, 0.6267, 0.4733], ["O", 0.2371, 0.6696, 0.7553], ["O", 0.1235, 0.9882, 0.5953], ["O", 0.743, 0.8965, 0.6746], ["O", 0.6486, 0.6195, 0.8743], ["O", 0.0782, 0.0727, 0.6742], ["O", 0.8197, 0.6188, 0.581], ["O", 0.2436, 0.927, 0.7797], ["O", 0.9451, 0.3026, 0.716], ["N", 0.9491, 0.658, 0.8924], ["Lu", 0.7859, 0.7318, 0.8567], ["Lu", 0.6974, 0.2834, 0.9099], ["Lu", 0.9965, 0.9964, 0.8247], ["N", 0.0552, 0.375, 0.8043], ["Lu", 0.1889, 0.7756, 0.8163], ["O", 0.4492, 0.6992, 0.5522], ["Hf", 0.9508, 0.218, 0.5285], ["O", 0.4463, 0.7417, 0.7318], ["O", 0.8895, 0.8975, 0.8765], ["O", 0.3216, 0.455, 0.7823], ["O", 0.4696, 0.8693, 0.9033], ["O", 0.7479, 0.9402, 0.7553], ["Hf", 0.229, 0.0305, 0.8876], ["Hf", 0.0127, 0.8118, 0.9123], ["Lu", 0.7388, 0.9723, 0.5286], ["Lu", 0.8043, 0.4499, 0.6119], ["Lu", 0.4697, 0.4043, 0.5673], ["Hf", 0.3587, 0.0578, 0.7721], ["O", 0.3896, 0.7414, 0.8327], ["O", 0.9668, 0.873, 0.7019], ["O", 0.3431, 0.9212, 0.4838], ["O", 0.583, 0.3405, 0.861], ["Lu", 0.1288, 0.947, 0.7274], ["N", 0.7741, 0.1604, 0.5082], ["Lu", 0.4147, 0.6278, 0.7821], ["Lu", 0.5106, 0.0145, 0.9395], ["Lu", 0.6117, 0.8227, 0.7212], ["O", 0.2592, 0.2565, 0.6678]]}, "structure_after_r2scan": {"lattice_angstrom": [[11.592, 0.0, 0.0], [0.0, 11.592, 0.0], [0.0, 0.0, 31.669]], "sites_fractional": [["Ge", 0.9931, 0.9852, 0.4678], ["Ge", 0.2548, 0.2871, 0.5218], ["Ge", 0.9871, 0.4617, 0.4655], ["Ge", 0.2472, 0.7994, 0.4698], ["Ge", 0.4726, 0.9935, 0.4594], ["Ge", 0.7727, 0.2565, 0.4633], ["Ge", 0.53, 0.5134, 0.4588], ["Ge", 0.7267, 0.7418, 0.4578], ["Ge", 0.1461, 0.3578, 0.4168], ["Sn", 0.3458, 0.1628, 0.4195], ["Ge", 0.1228, 0.8837, 0.4126], ["Sn", 0.3609, 0.6326, 0.4207], ["Ge", 0.6321, 0.367, 0.4126], ["Sn", 0.8847, 0.1113, 0.4097], ["Ge", 0.6102, 0.8771, 0.4116], ["Sn", 0.8856, 0.6205, 0.4154], ["Ge", 0.0107, 0.2567, 0.3669], ["Ge", 0.2505, 0.006, 0.3681], ["Ge", 0.0068, 0.7556, 0.3669], ["Ge", 0.2452, 0.496, 0.3684], ["Ge", 0.5004, 0.2512, 0.3674], ["Ge", 0.7401, 0.992, 0.3659], ["Ge", 0.495, 0.7475, 0.3671], ["Ge", 0.7494, 0.4962, 0.3671], ["Ge", 0.125, 0.125, 0.3218], ["Ge", 0.375, 0.375, 0.3218], ["Ge", 0.125, 0.625, 0.3218], ["Ge", 0.375, 0.875, 0.3218], ["Ge", 0.625, 0.125, 0.3218], ["Ge", 0.875, 0.375, 0.3218], ["Ge", 0.625, 0.625, 0.3218], ["Ge", 0.875, 0.875, 0.3218], ["Ge", 0.0041, 0.9959, 0.2776], ["Ge", 0.2459, 0.2541, 0.2776], ["Ge", 0.0041, 0.4959, 0.2776], ["Ge", 0.2459, 0.7541, 0.2776], ["Ge", 0.5041, 0.9959, 0.2776], ["Ge", 0.7459, 0.2541, 0.2776], ["Ge", 0.5041, 0.4959, 0.2776], ["Ge", 0.7459, 0.7541, 0.2776], ["Ge", 0.125, 0.375, 0.2303], ["Sn", 0.375, 0.125, 0.2303], ["Ge", 0.125, 0.875, 0.2303], ["Sn", 0.375, 0.625, 0.2303], ["Ge", 0.625, 0.375, 0.2303], ["Sn", 0.875, 0.125, 0.2303], ["Ge", 0.625, 0.875, 0.2303], ["Sn", 0.875, 0.625, 0.2303], ["Ge", 0.0041, 0.2541, 0.183], ["Ge", 0.2459, 0.9959, 0.183], ["Ge", 0.0041, 0.7541, 0.183], ["Ge", 0.2459, 0.4959, 0.183], ["Ge", 0.5041, 0.2541, 0.183], ["Ge", 0.7459, 0.9959, 0.183], ["Ge", 0.5041, 0.7541, 0.183], ["Ge", 0.7459, 0.4959, 0.183], ["Ge", 0.125, 0.125, 0.1388], ["Ge", 0.375, 0.375, 0.1388], ["Ge", 0.125, 0.625, 0.1388], ["Ge", 0.375, 0.875, 0.1388], ["Ge", 0.625, 0.125, 0.1388], ["Ge", 0.875, 0.375, 0.1388], ["Ge", 0.625, 0.625, 0.1388], ["Ge", 0.875, 0.875, 0.1388], ["Ge", 0.9997, 0.0053, 0.0927], ["Ge", 0.2516, 0.2454, 0.0955], ["Ge", 0.0016, 0.4995, 0.0943], ["Ge", 0.2434, 0.7537, 0.0969], ["Ge", 0.5064, 0.9996, 0.0915], ["Ge", 0.7426, 0.2511, 0.0918], ["Ge", 0.5077, 0.4977, 0.0939], ["Ge", 0.7478, 0.7499, 0.0947], ["Ge", 0.1278, 0.3696, 0.0542], ["Sn", 0.379, 0.1319, 0.0404], ["Ge", 0.1269, 0.8771, 0.0513], ["Sn", 0.3703, 0.6266, 0.0492], ["Ge", 0.6297, 0.3821, 0.0444], ["Sn", 0.8663, 0.1245, 0.0387], ["Ge", 0.6376, 0.8748, 0.047], ["Sn", 0.8613, 0.6144, 0.0434], ["Ge", 0.9987, 0.2794, 0.0018], ["Ge", 0.2589, 0.9717, 0.999], ["Ge", 0.9873, 0.7785, 0.0068], ["Ge", 0.2707, 0.4607, 0.0083], ["Ge", 0.4828, 0.293, 0.9929], ["Ge", 0.7806, 0.9532, 0.9908], ["Ge", 0.4897, 0.7719, 0.006], ["Ge", 0.759, 0.4739, 0.9865], ["O", 0.1354, 0.4175, 0.7124], ["O", 0.4042, 0.9016, 0.9884], ["O", 0.5081, 0.9596, 0.7723], ["O", 0.534, 0.6926, 0.9627], ["N", 0.3604, 0.3751, 0.9721], ["Lu", 0.6598, 0.0763, 0.7912], ["O", 0.0978, 0.3141, 0.5419], ["O", 0.6288, 0.6379, 0.6761], ["N", 0.1258, 0.8891, 0.8683], ["O", 0.6426, 0.7869, 0.5901], ["O", 0.9887, 0.5774, 0.7455], ["Hf", 0.7172, 0.2131, 0.5762], ["N", 0.0015, 0.4456, 0.628], ["Hf", 0.6938, 0.4843, 0.8342], ["O", 0.5947, 0.1469, 0.6958], ["O", 0.4411, 0.1121, 0.6282], ["Lu", 0.7612, 0.7437, 0.6383], ["N", 0.1796, 0.8073, 0.5207], ["O", 0.5578, 0.257, 0.5536], ["Lu", 0.0124, 0.5455, 0.9453], ["O", 0.8876, 0.1127, 0.5752], ["O", 0.1979, 0.8566, 0.6765], ["N", 0.5692, 0.5403, 0.7892], ["Hf", 0.2597, 0.4287, 0.9139], ["Hf", 0.4428, 0.1896, 0.8626], ["N", 0.8248, 0.1093, 0.8309], ["Lu", 0.4325, 0.2296, 0.6773], ["O", 0.8515, 0.3373, 0.5622], ["O", 0.0665, 0.2337, 0.9561], ["O", 0.5645, 0.2371, 0.9503], ["O", 0.1111, 0.6067, 0.8208], ["O", 0.0742, 0.7206, 0.9641], ["Lu", 0.9556, 0.0181, 0.6256], ["Lu", 0.88, 0.2753, 0.789], ["O", 0.8284, 0.6012, 0.8188], ["Hf", 0.7285, 0.2811, 0.6942], ["Lu", 0.055, 0.7453, 0.6448], ["Hf", 0.1527, 0.5118, 0.7688], ["O", 0.9919, 0.0747, 0.7577], ["O", 0.418, 0.3781, 0.6329], ["O", 0.9116, 0.4017, 0.9792], ["Hf", 0.069, 0.4789, 0.5718], ["Lu", 0.6954, 0.5424, 0.7375], ["O", 0.1574, 0.6156, 0.6717], ["O", 0.7935, 0.4555, 0.6836], ["N", 0.8354, 0.387, 0.8654], ["O", 0.3116, 0.3137, 0.8648], ["O", 0.2403, 0.4917, 0.5827], ["Lu", 0.4681, 0.0955, 0.5611], ["Hf", 0.9766, 0.5131, 0.8481], ["O", 0.7513, 0.7193, 0.7443], ["Lu", 0.4925, 0.3733, 0.778], ["O", 0.2253, 0.1941, 0.7717], ["O", 0.5132, 0.9036, 0.6638], ["Hf", 0.5296, 0.4961, 0.6621], ["Lu", 0.2408, 0.4424, 0.6535], ["N", 0.6514, 0.0465, 0.5861], ["O", 0.7379, 0.7774, 0.5124], ["N", 0.569, 0.3832, 0.7101], ["Lu", 0.974, 0.2594, 0.8987], ["O", 0.3311, 0.077, 0.7082], ["O", 0.7672, 0.1698, 0.7472], ["N", 0.9074, 0.3306, 0.4762], ["O", 0.0751, 0.6604, 0.583], ["O", 0.4841, 0.1883, 0.794], ["Hf", 0.9706, 0.4737, 0.6912], ["O", 0.015, 0.8341, 0.7809], ["Lu", 0.4696, 0.8262, 0.604], ["Lu", 0.2585, 0.0385, 0.6459], ["O", 0.5952, 0.509, 0.5979], ["Lu", 0.6226, 0.6438, 0.5479], ["Lu", 0.2692, 0.6771, 0.5668], ["Hf", 0.848, 0.0236, 0.7205], ["Hf", 0.7601, 0.0245, 0.8824], ["Hf", 0.6267, 0.0325, 0.6503], ["O", 0.6897, 0.9772, 0.9462], ["O", 0.6685, 0.8987, 0.8459], ["O", 0.8156, 0.103, 0.6657], ["Hf", 0.2076, 0.9854, 0.5418], ["O", 0.3314, 0.7252, 0.6268], ["O", 0.7514, 0.3983, 0.7775], ["N", 0.9026, 0.8707, 0.971], ["N", 0.2938, 0.1434, 0.5329], ["O", 0.1927, 0.9731, 0.9493], ["N", 0.3494, 0.0488, 0.8398], ["Hf", 0.1773, 0.2706, 0.8249], ["O", 0.3453, 0.5582, 0.8969], ["O", 0.1804, 0.5088, 0.9665], ["O", 0.9129, 0.8977, 0.5022], ["O", 0.0649, 0.0788, 0.5048], ["N", 0.0965, 0.1448, 0.8597], ["O", 0.9167, 0.8393, 0.6043], ["N", 0.0831, 0.4332, 0.8941], ["Hf", 0.3004, 0.7096, 0.6914], ["Hf", 0.9165, 0.7338, 0.7393], ["Lu", 0.1121, 0.2282, 0.7151], ["O", 0.3465, 0.9484, 0.5788], ["O", 0.9125, 0.6626, 0.6759], ["O", 0.0023, 0.5431, 0.5137], ["Lu", 0.933, 0.7349, 0.5465], ["O", 0.3702, 0.1182, 0.916], ["O", 0.5541, 0.9986, 0.5067], ["Lu", 0.4791, 0.6795, 0.9], ["O", 0.5112, 0.4836, 0.5118], ["O", 0.3766, 0.5481, 0.6842], ["N", 0.6993, 0.2942, 0.6312], ["O", 0.8205, 0.1643, 0.9178], ["O", 0.5952, 0.1084, 0.8776], ["Lu", 0.4786, 0.8992, 0.8387], ["O", 0.6363, 0.6216, 0.4722], ["O", 0.2321, 0.6694, 0.7529], ["O", 0.1234, 0.0019, 0.5948], ["O", 0.7311, 0.9014, 0.6747], ["O", 0.644, 0.623, 0.8745], ["O", 0.0836, 0.0727, 0.6762], ["O", 0.8112, 0.6219, 0.5799], ["O", 0.2435, 0.9261, 0.7748], ["O", 0.9334, 0.3075, 0.7157], ["N", 0.947, 0.6626, 0.8926], ["Lu", 0.7825, 0.7371, 0.8596], ["Lu", 0.691, 0.2835, 0.9021], ["Lu", 0.9876, 0.0022, 0.8251], ["N", 0.0532, 0.3769, 0.8022], ["Lu", 0.1842, 0.7798, 0.815], ["O", 0.4451, 0.6971, 0.5522], ["Hf", 0.9497, 0.2189, 0.5302], ["O", 0.4422, 0.7404, 0.7293], ["O", 0.8867, 0.902, 0.8776], ["O", 0.3198, 0.4549, 0.7808], ["O", 0.4687, 0.8692, 0.9034], ["O", 0.7394, 0.9438, 0.7565], ["Hf", 0.2202, 0.0321, 0.8876], ["Hf", 0.0114, 0.8165, 0.9128], ["Lu", 0.7308, 0.9693, 0.5304], ["Lu", 0.8006, 0.4523, 0.6121], ["Lu", 0.4646, 0.4035, 0.5683], ["Hf", 0.3573, 0.0584, 0.7708], ["O", 0.3814, 0.7455, 0.8322], ["O", 0.9553, 0.8768, 0.7002], ["O", 0.3452, 0.9207, 0.4785], ["O", 0.5769, 0.3448, 0.8512], ["Lu", 0.113, 0.9454, 0.7287], ["N", 0.7751, 0.1535, 0.5061], ["Lu", 0.4084, 0.6315, 0.7814], ["Lu", 0.5039, 0.0116, 0.9408], ["Lu", 0.5993, 0.8369, 0.7229], ["O", 0.2419, 0.2544, 0.6657]]}, "definitions": "The barrier for holes is the channel's valence edge less the insulator's, and that for electrons is the insulator's conduction edge less the channel's. By our own rule, the glass's valence edge passes over one filled level for every 20 anions, which in oxides usually puts it 0.2 to 0.7 eV under the highest, and with nitrogen can put it further. Its conduction edge passes over up to as many empty levels that are spread over fewer than ten atoms.", "notes_on_the_results": {"caveats": ["The channel has next to no gap in this calculation, and any that the real one has would lower the barrier for electrons."]}, "run_times": ["r²SCAN and HSE06 on the channel's crystal in our DFT code (8 atoms): 55 s on 16 vCPUs (Intel Xeon).", "melt, quench and vibrations of the glass with PET-MAD, 6 runs (102 atoms): 1,607 to 2,399 s each on 4 vCPUs (AMD EPYC).", "r²SCAN relaxation of the glass in our DFT code, 6 runs (102 atoms): 269 to 1,054 s each on 16 vCPUs (AMD EPYC).", "levels of the glass in our DFT code, once with HSE06 and twice with dielectric-dependent PBE0, 6 runs (102 atoms): 591 to 1,248 s each on 16 vCPUs (AMD EPYC, Intel Xeon).", "melt and quench of the insulator on the channel with PET-MAD, 10 runs (235 atoms): 944 to 1,644 s each on 16 vCPUs (AMD EPYC).", "r²SCAN relaxation of the stack in our DFT code, 10 runs (235 atoms): 434 to 1,047 s each on 16 vCPUs (AMD EPYC, Intel Xeon)."]}